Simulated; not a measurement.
{"defect": "a vacancy of O", "passivant": "H", "place": "0.7 Å into the orthorhombic HfO₂ from interface 1, orthorhombic HfO₂(100) under amorphous SiO₂", "stack": "orthorhombic HfO₂(100) on amorphous SiO₂", "series": ["the passivants of one O vacancy (at O137, a vacancy of O) in a stack of orthorhombic HfO₂(100) on amorphous SiO₂, by the passivant", "H, at the vacancy that O137 leaves in a stack of orthorhombic HfO₂(100) on amorphous SiO₂, and in stacks of the same bonding, by the share of Zr among Hf and Zr"], "model": "The clean cell has 261 atoms and is 11.3 × 11.3 Å in the plane. It repeats 13 Å of orthorhombic HfO₂ and 13 Å of amorphous SiO₂, with no vacuum. The periodic stack has 13 Å of orthorhombic HfO₂(100), at its own lattice, and 13 Å of amorphous SiO₂, with two abrupt interfaces and no hydrogen. The crystal's longest axis is normal to the interfaces, so it is polarised along them, and not across them. The glass was melted and quenched between the crystal's faces, with springs to keep the crystal whole, on the learned potential NEP89, and then annealed on the learned potential PET-MAD, while a restraint kept the layers from polarising along the normal. This one was chosen from 8 that r²SCAN relaxed, by their energies, gaps, built-in fields and odd coordinations. r²SCAN aged it by keeping whichever of 210 local disturbances lowered it, and relaxed its atoms and its period. It is one model of many possible local structures.", "method": "Plane-wave PAW DFT in our DFT code, with waves that fade out about a cutoff of 510 eV and end at 561, the one k-point (¼, ¼, ¼) and 0.01 eV of Gaussian smearing. The meta-GGA r²SCAN and the screened hybrid HSE06 each relaxed all the atoms, at a fixed lattice. The learned potential PET-MAD, which knows no charge, relaxed 34 starts of the bare defect and 44 with the passivant, and proposed their forms. Rough neutral single points, and then the relaxed states' orbitals, suggested which charges could be stable with the Fermi level between about -0.6 and 6.9 eV on HSE06's scale below. No charge past ±4 was tried, nor past ±2 in a cell that differs from the clean one only by an O atom or an added H. r²SCAN relaxed the likeliest forms, and any that were built by rule, with the charge +2, +1, 0, −1 or −2 when bare and +3, +2, +1, 0, −1, −2 or −3 with the passivant. In each charge that the bare defect or the passivated one held, it also relaxed any new form among the lowest two that another learned potential found from those forms and 32 or more distortions. For the bare and the passivated defect that search had two rounds, whose starts and forms are counted together, repeats included. The second had more and other distortions, and handed up to twice as many forms to r²SCAN. Since the first binding energies suggested that the two cells had settled differently, each was then also started from the other's stable states, with the passivant taken out or put in as ions. At the last, a form in which the passivant had left the vacancy also counted if its charge lay at either of them. Where the passivant lay over 1.2 Å above or below the vacancy, and the fitted dipole put the charge towards that, the model of the images was centred where that dipole was least, of five points from one to the other. At the last, one or more charges were also relaxed from the next charge's atoms. HSE06 relaxed the lowest of them, and further starts. Each charge's lowest state was then solved again with a free spin and a search for lower electronic states. A charge counts only if it stays at the defect, and its periodic images are removed by this study's own solution of Komsa and Pasquarello's model for layered dielectrics. The single points are only of the charges that HSE06 holds. So small a cell can't show a shallow level. A layer's band edges are calculated apart, in the same functional on a k-mesh, and lined up by the potential at its inner atoms. They are the bulk material's, and lack a thin layer's confinement, though a monolayer's are those of the lone sheet. A crystal's have r²SCAN's shift from spin–orbit coupling, which nothing else has, and a glass's lie in the tails of its bands. No energy has vibrations or temperature.", "known_errors": "Against 10 measured activation energies of H₂'s reaction with dangling bonds and of the H's loss, with zero-point terms, HSE06 was 0.35 eV off on average (16% of their size). That missed our marks, but beat predicting no change between like cases. The others' mean misses were: HISS 0.36 eV (17%), r²SCAN 0.39 eV (18%). At the Si and Ge of a channel, its barriers counted from H₂ in the gas were on average 0.33 eV too low (21%), and its energies to free an H atom 0.48 eV too high (18%). Some of the measured barriers count from H₂ dissolved in the oxide, which could move that first error by 0.1 eV (6%) either way. Those are all in Si, SiGe, SiC or SiO₂, and no other material's, passivant's or step's energy was checked. r²SCAN's anharmonic X–H stretches were on average 2.6% from 12 measured ones, some of them on free surfaces. That failed our check, as it did no better between like cases than predicting no change. Against 10 measured levels of dangling bonds at Si and SiC under SiO₂, HSE06 was 0.58 eV off on average (28% of the gap). That failed our check, as it did no better between like cases than predicting no change. On Si its +1/0 levels were on average 0.31 eV too low (28%), and its 0/−1 levels 0.13 eV too high (12%). On SiC those of a C adatom over a second-layer C, which may not be the measured centre, were 2.01 eV too high (62%). Against 46 measured levels of main-group defects in bulk crystals, placed in the middle of such stacks' channels, HSE06 gave a value for 43, and was 0.13 eV off on average (7% of the gap). That missed our marks, but beat predicting no change between like cases. Against 24 measured levels of transition metals placed likewise, HSE06 was 0.18 eV off on average (13% of the gap). That passed our check. Against 9 measured levels in insulators, which are less surely assigned, HSE06 gave a value for 7, and was 0.54 eV off on average (8% of the insulator's calculated gap), mostly too low. That missed our marks, but beat predicting no change between like cases. Against 36 measured valence offsets at insulators, HSE06 was 0.73 eV off on average (36% of their size), mostly too low. That missed our marks, but beat predicting no change between like cases. HSE06's isotropic hyperfine couplings were a median of 22% from 9 measured ones. That missed our marks, but beat predicting no change between like cases. This stack's HSE06 barrier for holes from orthorhombic HfO₂ into amorphous SiO₂, as a mean over its interfaces, is 0.52 eV (52%) under the median of 2 laboratories' measurements. A 4×4 k-mesh moved r²SCAN's formation energies of seven defects by up to 0.03 eV (about 1%) in a stack on Si that is 12 Å wide, and a Si vacancy's by 0.18 eV (about 5%) in one of 11 Å. The search for forms had one round unless the method says two, and it can miss a lower one, above all in a glass. After one round, a harder search put some charge over 0.1 eV lower in r²SCAN in 18 of 70 random defects, by 0.55 eV on average (19% of those formation energies) and up to 1.3. After two, a third round did so in 8 of 50 others, by 0.47 eV on average (23% of those formation energies) and up to 1.0. A state with fewer than two unpaired electrons had our DFT code's light search for lower electronic states, and its standard one lowered none of 180 such states. In 139 defects, VASP's r²SCAN levels on the same structures differed by 0.02 eV on average (0.8% of the first layer's HSE06 gap). In 73 cases drawn at random, a wider search from another seed found a passivated form over 0.1 eV lower in r²SCAN for 21, by up to 3.44 eV (74% of its binding energy). In 69 cases, VASP's r²SCAN binding energy on the same structures differed by 0.03 eV on average (0.5%).", "notes": ["In HSE06's charge +3 the passivant has left the vacancy's neighbours, and bonds only to O229. The vacancy has itself moved or spread, so that charge's energies and levels include a rearrangement.", "In HSE06's charge +2 the passivant has left the vacancy's neighbours, and bonds only to O135. That charge's energies and levels are those of the open vacancy with the passivant beside it.", "This site's other passivants may count from the higher form, so their energies needn't compare with these.", "The lone interstitial: In HSE06's charge +1 it brings the new bond O94–H262. In HSE06's charge −1 it brings the new bonds Hf30–H262, Hf34–H262 and Hf40–O55.", "Where a charge has rebonded, that goes into its binding and reaction energies too.", "Bare: In HSE06's charge +2 the form given has rebonded, so that the defect left the site at which it was made, or spread into the glass. A level to a charge that stayed includes that rearrangement, which needn't be undone when the carrier returns.", "With the passivant: In HSE06's charge +3 the form given has rebonded, so that the defect left the site at which it was made, or spread into the glass. A level to a charge that stayed includes that rearrangement, which needn't be undone when the carrier returns.", "With the passivant: In charge +3 it lies 1.7 Å into the amorphous SiO₂ from interface 1, orthorhombic HfO₂(100) under amorphous SiO₂.", "With the passivant: In charge +2 it lies 1.3 Å into the amorphous SiO₂ from interface 1, orthorhombic HfO₂(100) under amorphous SiO₂.", "The interstitial H that some binding energies count from isn't at the named place in every charge. In HSE06 its charge +1 lies 4.1 Å into the orthorhombic HfO₂."], "conventions": "Edges, levels and orbitals count from each functional's own valence edge of orthorhombic HfO₂, where that layer comes nearest to the bare defect, though a lone interstitial inside that layer counts from the edge at its own place. A built-in field makes that edge vary with depth, which moves any energy that changes the charge. A binding energy is what it takes to remove the passivant, and a reaction energy is negative where passivation gives energy off. An energy at an edge or at mid-gap has the Fermi level there in orthorhombic HfO₂, and each defect in its lowest held charge. Atoms keep their numbers in the clean stack, added ones follow those, and z runs across the layers. Each near atom is at its periodic image nearest the defect, so a bond may cross the cell's edge. An IAO charge is an atom's charge in our DFT code's intrinsic atomic orbitals.", "band_edges_eV": {"HSE06": {"orthorhombic HfO₂": {"valence": 0.0, "conduction": 6.03}, "amorphous SiO₂": {"valence": -0.56, "conduction": 6.91}}, "HISS": {"orthorhombic HfO₂": {"valence": 0.0, "conduction": 6.91}, "amorphous SiO₂": {"valence": -0.61, "conduction": 7.94}}, "TASK": {"orthorhombic HfO₂": {"valence": 0.0, "conduction": 5.81}, "amorphous SiO₂": {"valence": -0.56, "conduction": 7.94}}, "r²SCAN": {"orthorhombic HfO₂": {"valence": 0.0, "conduction": 4.89}, "amorphous SiO₂": {"valence": -0.49, "conduction": 5.87}}, "G₀W₀ from HSE06, in the bulk crystal, on HSE06's scale, with no like correction to the defect's levels": {"known_error": "G₀W₀'s edges aren't shown to be better than the hybrids'. It has no vertex terms or vibrations, its gap of Si is 1.41 eV, or 26% over the 1.12 measured at room temperature, and a start from r²SCAN made seven crystals' gaps 6 to 15% narrower.", "orthorhombic HfO₂": {"valence": -0.82, "conduction": 6.08}}}, "binding_energy_eV": {"against a free H atom": {"with both in charge +2": {"HSE06": 0.32, "HISS": 0.31, "r²SCAN": 0.39}, "with both in charge +1": {"HSE06": 3.73, "HISS": 3.83, "r²SCAN": 3.82}, "with both in charge 0": {"HSE06": 3.0, "HISS": 3.07, "r²SCAN": 3.18}, "with both in charge −1": {"HSE06": 3.2, "HISS": 3.33, "r²SCAN": 3.31}, "at the valence edge": {"HSE06": 5.5, "HISS": 6.16, "r²SCAN": 4.73}, "at mid-gap": {"HSE06": 2.48, "HISS": 2.7, "r²SCAN": 2.29}, "at the conduction edge": {"HSE06": 3.08, "HISS": 3.05, "r²SCAN": 3.31}}, "against interstitial H, as found at one place 6.1 Å into the orthorhombic HfO₂": {"at the conduction edge, where HSE06 gives that the charge −1": {"HSE06": -0.03, "r²SCAN": 0.45}}}, "reaction_energy_at_mid-gap_eV": {"exchanging atoms with H₂ molecules": {"HSE06": -0.22, "HISS": -0.44, "r²SCAN": 0.04}}, "effect on the gap of orthorhombic HfO₂": {"bare, it has a deep level in the gap, with a charge that has rebonded; with the passivant, it has a deep level in the gap, with a charge that has rebonded, but in charge +3 the passivant has left the vacancy": ["HSE06", "HISS", "TASK", "r²SCAN"]}, "lowest_held_charges_as_the_Fermi_level_rises_through_that_gap": {"bare": {"HSE06": ["+2", "0", "−1", "−2"], "HISS": ["+2", "0", "−1", "−2"], "TASK": ["+2", "0", "−1", "−2"], "r²SCAN": ["+2", "0", "−1"]}, "passivated": {"HSE06": ["+3", "+1", "−1"], "HISS": ["+3", "+1", "−1"], "TASK": ["+3", "+1", "−1"], "r²SCAN": ["+3", "+1", "−1"]}}, "charge_transition_levels_eV": {"bare": {"+2/+1, which are never the lowest together in HSE06": {"HSE06": 5.62, "HISS": 6.31, "TASK": 5.62, "r²SCAN": 4.78}, "+2/0": {"HSE06": 5.26, "HISS": 5.95, "TASK": 5.06, "r²SCAN": 4.46}, "+1/0, which are never the lowest together in HSE06": {"HSE06": 4.89, "HISS": 5.6, "TASK": 4.51, "r²SCAN": 4.13}, "0/−1": {"HSE06": 5.69, "HISS": 6.48, "TASK": 5.27, "r²SCAN": 4.81}, "−1/−2": {"HSE06": 5.91, "HISS": 6.63, "TASK": 5.74, "r²SCAN": 5.14}}, "passivated": {"+3/+2, which are never the lowest together in HSE06": {"HSE06": 5.18, "HISS": 5.84, "TASK": 5.09, "r²SCAN": 4.34}, "+3/+1": {"HSE06": 3.69, "HISS": 4.32, "TASK": 3.27, "r²SCAN": 2.84}, "+2/+1, which are never the lowest together in HSE06": {"HSE06": 2.21, "HISS": 2.79, "TASK": 1.44, "r²SCAN": 1.35}, "+1/0, which are never the lowest together in HSE06": {"HSE06": 5.62, "HISS": 6.37, "TASK": 5.28, "r²SCAN": 4.78}, "+1/−1": {"HSE06": 5.55, "HISS": 6.29, "TASK": 5.25, "r²SCAN": 4.73}, "0/−1, which are never the lowest together in HSE06": {"HSE06": 5.49, "HISS": 6.22, "TASK": 5.22, "r²SCAN": 4.69}}}, "agreement_of_the_functionals": {"spread_of_the_binding_energy_at_mid-gap": "0.41 eV, or 17% of HSE06's binding energy", "all_give_the_reaction_with_the_elements_one_sign": false}, "bare_at_mid-gap_in_HSE06": [{"charge": "+2", "net_spin_moment_mu_B": 0, "atoms": [{"atom": "Hf45", "bonds_angstrom": {"O135": 1.925, "O100": 2.095, "O117": 2.13, "O134": 2.158, "O127": 2.169, "O101": 2.202, "O225": 2.283}, "iao_charge": 1.5, "iao_charge_in_the_clean_stack": 1.51}, {"atom": "Hf49", "bonds_angstrom": {"O135": 1.967, "O229": 2.022, "O126": 2.024, "O115": 2.129, "O132": 2.178, "O250": 2.551}, "iao_charge": 1.61, "iao_charge_in_the_clean_stack": 1.63}, {"atom": "Hf34", "bonds_angstrom": {"O100": 1.989, "O73": 2.058, "O55": 2.059, "O84": 2.061, "O105": 2.154, "O70": 2.213}, "iao_charge": 1.54, "iao_charge_in_the_clean_stack": 1.55}, {"atom": "O115", "bonds_angstrom": {"Hf43": 2.019, "Hf49": 2.129, "Hf38": 2.303}, "bond_angles_degrees": [100.6, 124.9, 128.4], "iao_charge": -0.8, "iao_charge_in_the_clean_stack": -0.8}, {"atom": "Hf43", "bonds_angstrom": {"O147": 1.992, "O94": 2.013, "O115": 2.019, "O128": 2.083, "O105": 2.137, "O196": 2.225}, "iao_charge": 1.52, "iao_charge_in_the_clean_stack": 1.52}, {"atom": "O205", "bonds_angstrom": {"Si187": 1.608, "Si159": 1.622}, "bond_angles_degrees": [140.6], "iao_charge": -0.9, "iao_charge_in_the_clean_stack": -0.86}, {"atom": "Hf50", "bonds_angstrom": {"O127": 1.948, "O119": 2.017, "O196": 2.089, "O105": 2.129, "O214": 2.166, "O242": 2.433}, "iao_charge": 1.64, "iao_charge_in_the_clean_stack": 1.58}, {"atom": "O135", "bonds_angstrom": {"Hf45": 1.925, "Hf49": 1.967}, "bond_angles_degrees": [122.1], "iao_charge": -0.73, "iao_charge_in_the_clean_stack": -0.88}], "distances_across_the_defect_angstrom": {"Hf45–Hf49": 3.41}, "new_bonds_angstrom": {"Hf45–O135": 1.93, "Hf49–O135": 1.97, "Hf49–O250": 2.55, "Si159–O205": 1.62}, "broken_bonds_angstrom": {"Hf34–O115": 2.95, "Hf43–O205": 3.12, "Hf49–O205": 3.56, "Hf50–O135": 3.21, "O135–Si159": 3.26}, "largest_move_of_a_host_atom_angstrom": {"within 5 Å": 3.09, "beyond": 0.54}, "included_correction_for_periodic_images_eV": 0.17}], "passivated_in_HSE06": [{"charge": "+3", "net_spin_moment_mu_B": 0, "atoms": [{"atom": "H262", "bonds_angstrom": {"O229": 0.965}, "iao_charge": 0.41}, {"atom": "Hf43", "bonds_angstrom": {"O147": 1.987, "O94": 2.001, "O128": 2.048, "O115": 2.05, "O105": 2.13, "O196": 2.247}, "iao_charge": 1.53, "iao_charge_in_the_clean_stack": 1.52}, {"atom": "O205", "bonds_angstrom": {"Si187": 1.612, "Si159": 1.619}, "bond_angles_degrees": [138.9], "iao_charge": -0.91, "iao_charge_in_the_clean_stack": -0.86}, {"atom": "Hf49", "bonds_angstrom": {"O135": 1.946, "O126": 1.978, "O115": 2.068, "O132": 2.132, "O250": 2.506, "O229": 2.51, "O106": 2.529}, "iao_charge": 1.62, "iao_charge_in_the_clean_stack": 1.63}, {"atom": "Hf50", "bonds_angstrom": {"O127": 1.941, "O119": 2.013, "O196": 2.09, "O105": 2.126, "O214": 2.168, "O242": 2.416}, "iao_charge": 1.63, "iao_charge_in_the_clean_stack": 1.58}, {"atom": "O135", "bonds_angstrom": {"Hf49": 1.946, "Hf45": 1.96}, "bond_angles_degrees": [123.1], "iao_charge": -0.73, "iao_charge_in_the_clean_stack": -0.88}, {"atom": "Si159", "bonds_angstrom": {"O138": 1.582, "O237": 1.602, "O205": 1.619, "O196": 1.667}, "bond_angles_degrees": [102.0, 103.7, 105.4, 108.2, 118.3, 120.1], "iao_charge": 1.82, "iao_charge_in_the_clean_stack": 1.78}], "new_bonds_angstrom": {"Hf45–O135": 1.96, "Hf49–O106": 2.53, "Hf49–O135": 1.95, "Hf49–O250": 2.51, "Si159–O205": 1.62, "O229–H262": 0.97}, "broken_bonds_angstrom": {"Hf43–O205": 3.14, "Hf49–O205": 3.61, "Hf50–O135": 3.44, "O135–Si159": 3.24}, "largest_move_of_a_host_atom_angstrom": {"within 5 Å": 3.23, "beyond": 0.52}, "included_correction_for_periodic_images_eV": 0.52, "near_atoms_angstrom": {"O135": [0.01, 0.53, 0.12], "Hf45": [-1.71, 0.69, -0.82], "O196": [1.05, -1.94, 0.56], "Hf49": [1.52, 1.71, -0.22], "O127": [-1.7, -1.42, -1.19], "O115": [2.19, 0.18, -1.44], "O100": [-0.58, 0.75, -2.57], "Hf50": [-0.47, -2.8, -0.59], "O229": [0.74, 1.92, 2.16], "Si159": [1.42, -1.56, 2.14], "O138": [0.48, -0.59, 2.97], "O244": [-1.67, 0.68, 2.55], "O105": [0.93, -2.2, -2.07], "Si176": [-0.17, 0.86, 3.07], "O126": [0.39, 2.91, -1.31], "Hf43": [2.69, -1.75, -0.96], "O205": [2.84, -0.79, 2.03], "H262": [0.54, 2.83, 2.41], "O132": [3.28, 2.24, 0.85], "O237": [1.39, -3.0, 2.84], "O214": [-2.15, -3.82, 0.32], "O250": [1.58, 4.06, 0.64], "O106": [3.21, 2.45, -1.95], "O242": [0.12, -4.52, 1.0], "O147": [4.36, -1.74, 0.13], "O119": [-0.2, -4.45, -1.7], "Si187": [4.37, -1.12, 1.67], "O94": [3.89, -1.43, -2.52], "O128": [2.8, -3.77, -1.27]}}, {"charge": "+2", "net_spin_moment_mu_B": 1, "atoms": [{"atom": "H262", "bonds_angstrom": {"O135": 0.962}, "iao_charge": 0.43}, {"atom": "Hf45", "bonds_angstrom": {"O100": 2.031, "O117": 2.076, "O127": 2.13, "O134": 2.161, "O101": 2.179, "O225": 2.197}, "iao_charge": 1.36, "iao_charge_in_the_clean_stack": 1.51}, {"atom": "Hf49", "bonds_angstrom": {"O229": 1.997, "O126": 2.046, "O132": 2.108, "O115": 2.138, "O205": 2.461, "O106": 2.481, "O250": 2.732}, "iao_charge": 1.48, "iao_charge_in_the_clean_stack": 1.63}], "new_bonds_angstrom": {"Hf49–O106": 2.48, "O135–H262": 0.96}, "largest_move_of_a_host_atom_angstrom": {"within 5 Å": 0.28, "beyond": 0.28}, "hirshfeld_spins": {"Hf45": 0.38, "Hf49": 0.29}, "hyperfine_couplings_MHz": [{"atom": "Hf45", "isotope": "Hf-177", "isotropic": 333.9, "principal_values": [315.8, 317.5, 368.4]}, {"atom": "Hf49", "isotope": "Hf-177", "isotropic": 161.8, "principal_values": [151.0, 153.8, 180.7]}, {"atom": "O229", "isotope": "O-17", "isotropic": -8.2, "principal_values": [-20.6, -2.2, -1.8]}, {"atom": "O115", "isotope": "O-17", "isotropic": -9.7, "principal_values": [-14.8, -7.2, -7.2]}], "localised_orbitals": [{"eV": 3.14, "spin": "up", "filling": 1.0, "share_on_the_near_atoms": 0.88, "largest_shares": {"Hf45": 0.33, "Hf49": 0.22, "O229": 0.09}}, {"eV": 5.38, "spin": "down", "filling": 0.0, "share_on_the_near_atoms": 0.77, "largest_shares": {"Hf45": 0.26, "Hf49": 0.21, "O229": 0.06, "O196": 0.05}}, {"eV": 5.8, "spin": "up", "filling": 0.0, "share_on_the_near_atoms": 0.36, "largest_shares": {"Hf45": 0.16, "Hf49": 0.09, "Hf50": 0.04, "Hf41": 0.03}}], "included_correction_for_periodic_images_eV": 0.24}, {"charge": "+1", "net_spin_moment_mu_B": 0, "atoms": [{"atom": "H262", "bonds_angstrom": {"Hf45": 1.981, "Hf49": 2.052}, "bond_angles_degrees": [126.8], "iao_charge": -0.33}], "new_bonds_angstrom": {"Hf45–H262": 1.98, "Hf49–O106": 2.58, "Hf49–H262": 2.05}, "largest_move_of_a_host_atom_angstrom": {"within 5 Å": 0.21, "beyond": 0.12}, "localised_orbitals": [{"eV": -0.06, "spin": "both", "filling": 1.0, "share_on_the_near_atoms": 0.64, "largest_shares": {"H262": 0.27, "O229": 0.15, "O100": 0.04, "O135": 0.04}}], "included_correction_for_periodic_images_eV": 0.05}, {"charge": "0", "net_spin_moment_mu_B": 1, "atoms": [{"atom": "H262", "bonds_angstrom": {"Hf49": 1.975, "Hf45": 1.986}, "bond_angles_degrees": [112.9], "iao_charge": -0.29}, {"atom": "Hf49", "bonds_angstrom": {"H262": 1.975, "O229": 1.993, "O126": 2.125, "O115": 2.18, "O132": 2.187, "O205": 2.362}, "iao_charge": 1.37, "iao_charge_in_the_clean_stack": 1.63}, {"atom": "Hf45", "bonds_angstrom": {"H262": 1.986, "O100": 2.069, "O117": 2.122, "O127": 2.13, "O134": 2.148, "O101": 2.258, "O225": 2.262}, "iao_charge": 1.36, "iao_charge_in_the_clean_stack": 1.51}], "new_bonds_angstrom": {"Hf45–H262": 1.99, "Hf49–H262": 1.98}, "largest_move_of_a_host_atom_angstrom": {"within 5 Å": 0.2, "beyond": 0.06}, "hirshfeld_spins": {"Hf49": 0.39, "Hf45": 0.28}, "hyperfine_couplings_MHz": [{"atom": "Hf45", "isotope": "Hf-177", "isotropic": 112.7, "principal_values": [101.7, 103.3, 133.1]}, {"atom": "H262", "isotope": "H-1", "isotropic": -32.4, "principal_values": [-47.1, -32.9, -17.1]}, {"atom": "Hf49", "isotope": "Hf-177", "isotropic": -7.3, "principal_values": [-26.0, -3.9, 8.2]}, {"atom": "O126", "isotope": "O-17", "isotropic": -13.9, "principal_values": [-23.7, -9.4, -8.5]}], "localised_orbitals": [{"eV": 4.74, "spin": "up", "filling": 1.0, "share_on_the_near_atoms": 0.75, "largest_shares": {"Hf49": 0.29, "Hf45": 0.2, "H262": 0.15, "O126": 0.08}}], "included_correction_for_periodic_images_eV": 0.0}, {"charge": "−1", "net_spin_moment_mu_B": 0, "atoms": [{"atom": "H262", "bonds_angstrom": {"Hf45": 1.933, "Hf49": 1.951}, "bond_angles_degrees": [140.4], "iao_charge": -0.31}, {"atom": "Hf45", "bonds_angstrom": {"H262": 1.933, "O100": 2.019, "O127": 2.083, "O134": 2.126, "O101": 2.209, "O117": 2.433}, "iao_charge": 1.2, "iao_charge_in_the_clean_stack": 1.51}, {"atom": "O225", "bonds_angstrom": {"Si177": 1.583, "Hf46": 1.998}, "bond_angles_degrees": [129.1], "iao_charge": -0.86, "iao_charge_in_the_clean_stack": -0.85}], "new_bonds_angstrom": {"Hf41–O127": 2.58, "Hf45–H262": 1.93, "Hf49–O106": 2.58, "Hf49–H262": 1.95}, "broken_bonds_angstrom": {"Hf45–O225": 3.3}, "largest_move_of_a_host_atom_angstrom": {"within 5 Å": 0.64, "beyond": 0.2}, "localised_orbitals": [{"eV": 0.43, "spin": "both", "filling": 1.0, "share_on_the_near_atoms": 0.59, "largest_shares": {"H262": 0.2, "O229": 0.14, "O135": 0.09, "O199": 0.08}}, {"eV": 4.36, "spin": "both", "filling": 1.0, "share_on_the_near_atoms": 0.67, "largest_shares": {"Hf45": 0.25, "Hf50": 0.24, "Hf34": 0.1, "H262": 0.08}}], "included_correction_for_periodic_images_eV": 0.04}], "hydrogen's_vibrations_in_r²SCAN": {"charge": "+3", "stretches_with_only_that_bond's_atoms_moving_per_cm": [{"bond": "O229–H262", "length_angstrom": 0.969, "with_H": {"harmonic": 3707, "anharmonic_fundamental": 3533}, "with_D": {"harmonic": 2699, "anharmonic_fundamental": 2606}}], "harmonic_modes_of_its_H_with_all_other_atoms_held_per_cm": [391, 1021, 3607], "their_zero_point_energy_eV": {"H": 0.311, "D": 0.22}}, "higher_forms_with_the_passivant": {"charge +3": {"r²SCAN": [{"eV_higher": 0.23, "net_spin_moment_mu_B": 0, "new_bonds_angstrom": {"Hf45–O135": 2.03, "Hf49–O135": 2.12, "Hf49–O250": 2.37, "O135–H262": 0.97, "Si159–O205": 1.62}, "broken_bonds_angstrom": {"Hf34–O115": 3.09, "Hf43–O205": 3.03, "Hf49–O205": 3.64, "Hf50–O135": 3.36, "O135–Si159": 3.32}}, {"eV_higher": 0.9, "net_spin_moment_mu_B": 0, "new_bonds_angstrom": {"Hf45–O135": 1.96, "Hf49–O135": 2.03, "Hf49–O250": 2.28, "Hf49–H262": 2.18, "O115–H262": 1.03, "Si159–O205": 1.62}, "broken_bonds_angstrom": {"Hf34–O115": 3.1, "Hf43–O205": 3.13, "Hf49–O205": 3.63, "Hf50–O135": 3.28, "O135–Si159": 3.28}}]}, "charge +2": {"HSE06": [{"eV_higher": 0.43, "net_spin_moment_mu_B": 1, "new_bonds_angstrom": {"Hf49–O106": 2.25, "O229–H262": 0.97}}], "r²SCAN": [{"eV_higher": 0.44, "net_spin_moment_mu_B": 1, "new_bonds_angstrom": {"Hf49–O106": 2.24, "O229–H262": 0.97}}, {"eV_higher": 0.61, "net_spin_moment_mu_B": 1, "new_bonds_angstrom": {"Hf49–O106": 2.52, "O145–H262": 0.98}}, {"eV_higher": 1.14, "net_spin_moment_mu_B": 1, "new_bonds_angstrom": {"Hf45–H262": 2.22, "Hf49–O106": 2.25, "Hf49–O250": 2.47, "Hf49–H262": 2.25}}, {"eV_higher": 1.24, "net_spin_moment_mu_B": 1, "new_bonds_angstrom": {"Hf45–O126": 2.7, "Hf49–O106": 2.48, "Hf49–O250": 2.54, "O127–H262": 0.99}}]}, "charge +1": {"HSE06": [{"eV_higher": 2.44, "net_spin_moment_mu_B": 0, "new_bonds_angstrom": {"O135–H262": 0.96}}], "r²SCAN": [{"eV_higher": 2.56, "net_spin_moment_mu_B": 0, "new_bonds_angstrom": {"O135–H262": 0.97}}, {"eV_higher": 2.85, "net_spin_moment_mu_B": 0, "new_bonds_angstrom": {"Hf49–O106": 2.53, "O229–H262": 0.97}}, {"eV_higher": 3.79, "net_spin_moment_mu_B": 0, "new_bonds_angstrom": {"Hf45–O126": 2.65, "O127–H262": 0.99}}, {"eV_higher": 3.88, "net_spin_moment_mu_B": 0, "new_bonds_angstrom": {"O100–H262": 0.97}}]}, "charge 0": {"r²SCAN": [{"eV_higher": 0.04, "net_spin_moment_mu_B": 1, "new_bonds_angstrom": {"Hf45–H262": 1.95, "Hf49–O106": 2.55, "Hf49–H262": 1.98}}, {"eV_higher": 2.36, "net_spin_moment_mu_B": 1, "new_bonds_angstrom": {"O135–H262": 0.97}}, {"eV_higher": 2.67, "net_spin_moment_mu_B": 1, "new_bonds_angstrom": {"O229–H262": 0.97}}, {"eV_higher": 3.65, "net_spin_moment_mu_B": 1, "new_bonds_angstrom": {"O127–H262": 0.99}}, {"eV_higher": 3.72, "net_spin_moment_mu_B": 1, "new_bonds_angstrom": {"O100–H262": 0.97}}]}, "charge −1": {"HSE06": [{"eV_higher": 0.05, "net_spin_moment_mu_B": 0, "new_bonds_angstrom": {"Hf45–H262": 1.86, "Hf49–H262": 1.91}, "broken_bonds_angstrom": {"Hf45–O225": 3.37}}], "r²SCAN": [{"eV_higher": 0.09, "net_spin_moment_mu_B": 0, "new_bonds_angstrom": {"Hf45–H262": 1.85, "Hf49–H262": 1.91}, "broken_bonds_angstrom": {"Hf45–O225": 3.39}}, {"eV_higher": 0.34, "net_spin_moment_mu_B": 0, "new_bonds_angstrom": {"Hf45–H262": 1.96, "Hf49–H262": 2.0}}, {"eV_higher": 2.57, "net_spin_moment_mu_B": 0, "new_bonds_angstrom": {"Hf41–O127": 2.7, "O135–H262": 0.97}, "broken_bonds_angstrom": {"Hf45–O225": 3.35}}, {"eV_higher": 2.62, "net_spin_moment_mu_B": 0, "new_bonds_angstrom": {"Hf41–O127": 2.58, "O225–H262": 0.97}, "broken_bonds_angstrom": {"Hf45–O225": 3.47}}, {"eV_higher": 2.75, "net_spin_moment_mu_B": 0, "new_bonds_angstrom": {"Hf41–O127": 2.55, "Hf45–O135": 2.47, "O229–H262": 0.98}, "broken_bonds_angstrom": {"Hf45–O225": 3.31}}, {"eV_higher": 3.87, "net_spin_moment_mu_B": 0, "new_bonds_angstrom": {"Hf41–O127": 2.76, "Hf45–O135": 2.12, "Hf45–O244": 2.39, "O100–H262": 0.98}, "broken_bonds_angstrom": {"Hf45–O101": 3.13, "Hf45–O117": 3.43, "Hf45–O225": 3.44, "Hf46–O98": 2.85}}]}}, "charges_tried_and_not_held_with_the_passivant": {"r²SCAN": {"−2": "an electron lay in the stack's own empty states, wholly or in part", "−3": "an electron lay in the stack's own empty states, wholly or in part"}}, "run_times": ["r²SCAN relaxation in our DFT code, 30 runs (261 to 262 atoms): 95 to 2,248 s each on 16 vCPUs (AMD EPYC, AMD EPYC 9755, Intel Xeon, Intel Xeon 6975P-C).", "search of the defect's forms with the learned potential PET-MAD, 6 runs (260 to 262 atoms): 170 to 449 s each on 16 vCPUs (AMD EPYC, Intel Xeon).", "r²SCAN single point with a search for lower states in our DFT code (261 atoms): 261 s on 16 vCPUs (AMD EPYC).", "r²SCAN rough single points on the proposed forms in our DFT code, 12 runs (260 to 262 atoms): 97 to 375 s each on 16 vCPUs (AMD EPYC, AMD EPYC 9755, Intel Xeon, Intel Xeon 6975P-C).", "r²SCAN relaxation in our DFT code, 75 runs (260 to 261 atoms): 13 to 49 s each on one H100.", "relaxations with a learned potential, and not DFT, 23 runs (260 to 262 atoms): 4 to 19 s each on one shared H100.", "r²SCAN single point with a search for lower states in our DFT code, 16 runs (260 to 261 atoms): 18 to 34 s each on one H100.", "HSE06 relaxation in our DFT code, 6 runs (261 to 262 atoms): 464 to 2,354 s each on 32 vCPUs (AMD EPYC, AMD EPYC 9755, Intel Xeon).", "HSE06 single point with a search for lower states in our DFT code (261 atoms): 63 s on one H200.", "HSE06 relaxation in our DFT code, 20 runs (260 to 261 atoms): 20 to 72 s each on one H100.", "HSE06 single point with a search for lower states in our DFT code, 13 runs (260 to 261 atoms): 58 to 84 s each on one H100.", "HISS single point with a search for lower states in our DFT code, 10 runs (260 to 261 atoms): 71 to 107 s each on one H100.", "HISS single point with a search for lower states in our DFT code (261 atoms): 75 s on one H200.", "TASK single point with a search for lower states in our DFT code, 10 runs (260 to 261 atoms): 18 to 37 s each on one H100.", "TASK single point with a search for lower states in our DFT code (261 atoms): 414 s on 16 vCPUs (AMD EPYC).", "r²SCAN displacements of hydrogen in our DFT code (261 atoms): 1,210 s on 16 vCPUs (Intel Xeon 6975P-C).", "r²SCAN single point with a search for lower states in our DFT code, 5 runs (262 atoms): 213 to 426 s each on 32 vCPUs (AMD EPYC, AMD EPYC 9755).", "HSE06 single point with a search for lower states in our DFT code, 3 runs (262 atoms): 1,472 to 2,623 s each on 32 vCPUs (Intel Xeon)."]}